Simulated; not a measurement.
{"formula": "VFe", "space_group": "Pm-3m", "property": "core-level shift in X-ray photoemission", "of": {"line": "V 2p", "reference": "vanadium, in space group 229"}, "method": {"name": "r²SCAN without spin–orbit coupling, with a core electron lifted to the Fermi level on one atom in a supercell of 32 atoms, and the valence electrons relaxed (ΔSCF). Our own script subtracts the reference crystal's result", "program": "VASP 6.6.1", "known_error": "Our only tests on magnets were ten lines of Fe, Co, Ni, NiO, Co₃Sn₂S₂, CuBi₂O₄ and VN (to which r²SCAN gives moments), of which divalent Cu's lay 1.5 eV below the measured one, and the others from 0.7 below to 0.4 above, while in ionic oxides without moments most lines were about 1 eV too high."}, "notes": ["A positive shift is a higher binding energy than the reference's. The initial-state part is from the level's depth in the ground state, and the screening part is positive where the hole is screened less well than in the reference. Satellites, vibrations and surfaces are left out.", "The level's depth is from the crystal's own cell, and the screening part from two runs of the supercell with the same settings, with the hole and without. There the hole's atom is a species of its own, and the others may have softer PAW files.", "The reference was calculated at its measured structure.", "The remaining notes are on the crystal's structure and ground state.", "r²SCAN puts the magnetic metals Cr, Fe and Co too low in energy beside many of their compounds, so one that has been made can seem unstable, most of all where that element is among its competing phases.", "r²SCAN can give a metal moments that are too large, or that the real one lacks, and can choose the wrong order."], "caution": "The crystal's structure or ground state is in some doubt; see the notes after the results.", "structure": {"cell": {"a": 2.935}, "sites": [["V", "1a", 0, 0, 0], ["Fe", "1b", 0.5, 0.5, 0.5]], "relaxed_in": "r²SCAN", "starting_structure": "a measured one from the Crystallography Open Database"}, "values": {"binding_energy_from_the_fermi_level_eV": 512.72, "binding_energy_shift_eV": 0.62, "initial_state_part_eV": 0.73, "screening_part_eV": -0.11, "counted_from": "the Fermi level", "reference_counted_from": "the Fermi level"}, "ground_state": {"method": "r²SCAN", "program": "our DFT code", "energy_above_hull_meV_per_atom": 55, "magnetic_order": "ferrimagnetic"}, "notes_on_the_results": {"notes": ["The spins were started in the crystal's ferrimagnetic order. The reference, vanadium, is calculated with no moments allowed, so any shift includes what the moments themselves do. The calculated moment on V, if it is real, would split the line into a multiplet. That is left out, since the level is averaged over both spins, so a spectrum's tallest peak may lie elsewhere. The hole changes its atom's valence moment from 1.4 to 2.9 μB. A real line then has satellites, and this is the energy of its best screened part.", "The remaining notes are on the crystal's structure and ground state.", "Learned potentials relaxed some other structures of this formula and put them higher, and DFT didn't calculate them, so one may still be lower."]}, "run_times": {"this_property": ["VASP, r²SCAN ground state with its core levels, 2 runs: 14 s (1 atom, 25×25×25 k-mesh) and 48 s (2 atoms, 8,788 k-points, spin-polarised) on 16 vCPUs.", "VASP, r²SCAN ΔSCF core-level binding energy from a ground state and a core-hole run, 2 runs (4×4×4 k-mesh): 2.9 min (27 atoms) and 38 min (32 atoms, spin-polarised) on 16 vCPUs.", "Together these used 11 vCPU-hours.", "Its runs, timed or not, include those on its reference."]}}